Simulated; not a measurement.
{"formula": "BaGdAuSe3", "space_group": "Cmcm", "property": "altermagnetism and spin splitting", "method": {"name": "r²SCAN+rVV10", "program": "dft", "known_error": "Its classing of a given order agreed with a second analysis for all 137 antiferromagnets in our tests, so it is as sure as the calculated order and structure."}, "notes": ["In the calculated order, spins are opposed in all of the Gd–Gd pairs at 4.23 Å and in none at 5.36 Å. The real crystal's pattern can be another.", "The values leave out spin–orbit coupling.", "The remaining notes are on the crystal's structure and ground state.", "The gap in r²SCAN+rVV10 is typically 20 to 30% too narrow, by our tests.", "r²SCAN+rVV10 can choose the wrong magnetic order, or give one to a crystal that really has none."], "caution": "Some of these results are doubtful; see the notes after them.", "structure": {"cell": {"a": 4.235, "b": 14.117, "c": 10.712}, "sites": [["Ba", "4c", 0, 0.2484, 0.25], ["Gd", "4a", 0, 0, 0], ["Au", "4c", 0, 0.5356, 0.25], ["Se", "4c", 0, 0.9208, 0.25], ["Se", "8f", 0, 0.3607, 0.5507]], "relaxed_in": "r²SCAN+rVV10", "starting_structure": "a measured one from the Crystallography Open Database"}, "values": {"is_altermagnet": false, "largest_spin_moment_within_a_sphere_μB": 6.98, "best_other_order_less_best_altermagnet_meV_per_magnetic_atom": -0.3}, "ground_state": {"method": "r²SCAN+rVV10", "program": "dft", "energy_above_hull_meV_per_atom": 3, "magnetic_order": "antiferromagnetic"}, "notes_on_the_results": {"notes": ["It isn't an altermagnet, since a translation takes one spin's atoms to the other's, which makes the two spins' bands the same at every k-point. Of the orders that were searched, the best altermagnet lies within 0.5 meV per Gd of it, which is too close to rank. That compares the best order of each sort on the structure and k-points of the search's rougher runs, and so leaves out what each gains by relaxing."]}}